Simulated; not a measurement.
{"formula": "CaCu2Sb2", "space_group": "I4/mmm", "property": "relaxed structure and formation energy", "method": {"name": "r²SCAN", "program": "dft", "known_error": "On compounds other than oxides and halides in our tests, it missed measured formation enthalpies by 0.06 eV per atom and volumes by 1.6% on average. Its competing phases and elements may have used any of our builds. Put on one zero, their energies agreed within 0.13 meV per atom in nine of ten, but about one magnetic run in fifty ended in another state."}, "notes": ["A learned potential took the relaxation's first steps, and DFT finished it. No distortion of lower symmetry was looked for, except any that an order of spins or orbitals brings, so the crystal may be unstable against one.", "The values with spin–orbit coupling rest on a further run, with no atom moved. All the others leave it out.", "The hull is built from a list of measured and predicted phases of these elements, in the same method. Most of those were relaxed by a learned potential and then loosely by DFT, which in a few left the potential's cell as it was.", "In our tests the cohesive energies of 22 transition metals missed by 0.4 eV per atom on average, and a compound carries its elements' errors in proportion.", "The states at the Fermi level are averaged over about 0.1 eV.", "The formation energy is relative to fcc Ca, fcc Cu and rhombohedral Sb."], "values": {"formation_energy_eV_per_atom": -0.372, "energy_above_hull_meV_per_atom": 103, "cohesive_energy_eV_per_atom": 3.36, "band_gap_eV": 0.0, "states_at_fermi_level_per_eV_per_atom": 0.42, "unenhanced_sommerfeld_coefficient_mJ_per_K2_per_mol_of_atoms": 1.0, "density_g_per_cm3": 6.2, "volume_Å3_per_atom": 21.99, "magnetic_order": "none", "formation_energy_with_spin_orbit_eV_per_atom": -0.371, "band_gap_with_spin_orbit_eV": 0.0, "states_at_fermi_level_with_spin_orbit_per_eV_per_atom": 0.42, "dimensions_of_bonding": 3, "is_polar": false, "nearest_neighbours_Å": {"Cu–Sb": 2.6, "Ca–Sb": 3.41}, "neighbours": {"Ca": "8 Sb at 3.41 Å and 8 Cu at 3.63 Å", "Cu": "4 Sb at 2.60 Å, 4 Cu at 3.07 Å and 4 Ca at 3.63 Å", "Sb": "4 Cu at 2.60 Å, 1 Sb at 2.97 Å and 4 Ca at 3.41 Å"}, "lowest_mixture_of_other_formulas": [{"formula": "CaCuSb", "space_group": "P6_3/mmc", "share_of_atoms": 0.6, "formation_energy_eV_per_atom": -0.791, "structure_is_from": "the Materials Project"}, {"formula": "Cu", "share_of_atoms": 0.2}, {"formula": "Sb", "share_of_atoms": 0.2}], "energy_above_that_mixture_meV_per_atom": 103}, "structure": {"cell": {"a": 4.345, "c": 11.646}, "sites": [["Ca", "2a", 0, 0, 0], ["Cu", "4d", 0, 0.5, 0.25], ["Sb", "4e", 0, 0, 0.3725]], "relaxed_in": "r²SCAN", "before_relaxation": {"source": "a calculated one from the Open Quantum Materials Database", "space_group": "I4/mmm", "cell": {"a": 4.341, "c": 11.796}, "sites": [["Ca", "2a", 0, 0, 0], ["Cu", "4d", 0, 0.5, 0.25], ["Sb", "4e", 0, 0, 0.374]]}}, "notes_on_the_results": {"notes": ["Another structure of this formula, one built by analogy with a form of SrCu₂Sb₂, in space group P4/nmm, lies 59 meV per atom below the crystal. That structure has a formation energy of −0.431 eV per atom and 21.5 Å³ per atom, and is listed with 10 atoms in its primitive cell. On its own mesh of k-points, that structure's gap is zero in r²SCAN.", "The relaxed crystal is itself among the listed phases, one built by analogy.", "No lower state came from starting with parallel spins."]}, "run_times": {"relaxation_and_ground_state": ["The learned potential PET-MAD, first guess at the structure, which DFT may not use (5 atoms): 14 s on 4 vCPUs (AMD EPYC).", "r²SCAN single point, 5 runs (5 atoms): from 6 s (100 k-points, spin-polarised) to 11 s (864 k-points) on 4 vCPUs (Intel Xeon), summing to 40 s.", "r²SCAN relaxation (5 atoms, 400 k-points, 5 steps): 13 s on 4 vCPUs (Intel Xeon).", "r²SCAN single point with band energies (5 atoms, 400 k-points, bands at 184 k-points): 18 s on 4 vCPUs (Intel Xeon).", "r²SCAN single point with density of states (5 atoms, 243 k-points, 1,944-point k-mesh for the density of states): 13 s on 4 vCPUs (Intel Xeon).", "r²SCAN+SOC single point with density of states (5 atoms, 243 k-points, 1,944-point k-mesh for the density of states): 15 s on 16 vCPUs (Intel Xeon).", "Together these used 11 vCPU-minutes."]}}